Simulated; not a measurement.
{"formula": "BaNdGaO4", "space_group": "P2_12_12_1", "property": "point defect", "of": {"defect": "O vacancy", "site": ["O", "4a", 0.2436, 0.4469, 0.3036]}, "method": {"name": "HSE06 supercell at one k-point, with the atoms held where r²SCAN left them after a search in PBEsol, and corrected for its size", "program": "VASP 6.6.1, with our DFT code for the band gap and the permittivities, and pydefect 0.10.1 for the correction", "known_error": "Seven anion vacancies' levels were 0.5 eV from measured ones on average."}, "notes": ["A charge more negative than −2 would be unusual for this defect, and isn't counted.", "The remaining notes are on the crystal's structure and ground state.", "Nd is calculated as trivalent, with its 4f electrons held in the core, so their moment and levels are left out. Its PAW file is pslibrary's, regenerated with an added f projector that was set by agreement with VASP.", "The gap in r²SCAN is usually too narrow, but the 4f levels that are left out, above all Pr's and Tb's, can really lie inside a wide gap, and make the real one narrower still."], "caution": "Some of these results are doubtful; see the notes after them.", "structure": {"cell": {"a": 5.861, "b": 7.113, "c": 9.942}, "sites": [["Ba", "4a", 0.0058, 0.0797, 0.4211], ["Nd", "4a", 0.0136, 0.2476, 0.7996], ["Ga", "4a", 0.0134, 0.5347, 0.4172], ["O", "4a", 0.0009, 0.9017, 0.9227], ["O", "4a", 0.1648, 0.7504, 0.4707], ["O", "4a", 0.2436, 0.4469, 0.3036], ["O", "4a", 0.2445, 0.9859, 0.183]], "relaxed_in": "r²SCAN", "starting_structure": "a measured one from the Crystallography Open Database"}, "values": {"host_band_gap_eV": 5.47, "stable_charges": [2, 0], "further_charges_may_be_stable": true, "transition_levels": [{"charges": "+2/0", "above_valence_band_eV": 3.31, "below_conduction_band_eV": 2.16}]}, "ground_state": {"method": "r²SCAN", "program": "our DFT code", "energy_above_hull_meV_per_atom": 0, "magnetic_order_without_4f_moments": "none"}, "notes_on_the_results": {"notes": ["Charges from +2 to −4 were calculated, in a supercell of 112 atoms whose images lie 12.2 Å apart. There, at one mean-value k-point, away from Γ, VASP relaxed 15 defect structures with PBEsol, and then, with r²SCAN, the best at each charge that the defect held. A relaxation stops, often at its first step in the second functional, once it is predicted to gain under 4 meV more in the first or 8 meV in the second, and that gain is counted. One that runs out of steps may have up to 50 meV left. The size correction (after Kumagai and Oba) uses a static permittivity of 17.2 to 19.2 by axis. Of three sites it is on the one that is lowest at a charge of +2, by 0.28 and 0.42 eV in PBEsol. Its other charges were started only there, and on another site its levels may differ. Of the four sites that O has, only three were calculated.", "VASP then ran HSE06 on seven of the defect's structures and on the perfect cell, with the atoms held. Those are the states that were stable in r²SCAN or might become so, and the hybrid hasn't tested any other charge. The valence-band top is the perfect cell's highest level, moved by r²SCAN's step from its k-point to the true top, and the gap of 5.5 eV is HSE06's by our DFT code. The 4f electrons of Nd are held in the core, so any band edge, level or trapping that they would bring is left out.", "The study in r²SCAN has these doubts. At a charge of −2, but for the move of the conduction-band bottom to HSE06's, electrons are bound hardly more deeply than in the perfect crystal, if at all, and may lie on the host. So that charge isn't counted. At a charge of −4, but for the move of the conduction-band bottom to HSE06's, electrons are bound hardly more deeply than in the perfect crystal, if at all, and may lie on the host. So that charge isn't counted. Whether a charge more negative than 0 is stable isn't known, since that turns on an energy that this method can't give. The hybrid ran only on its structures, so a level beside a charge of −2 and −4 isn't settled here either.", "As the Fermi level rises through the gap, the defect's charge seems to go from +2 to 0, then −4. (+2/0) lies 3.31 eV above the valence-band top and 2.16 eV below the conduction-band bottom. It takes more than one electron at once (negative U), and there the charge +1 lies 0.36 eV higher. (0/−4) isn't settled, and came out 4.62 eV above the valence-band top and 0.85 eV below the conduction-band bottom. It takes more than one electron at once (negative U), and there the charge −1 lies 0.20 eV higher, −2 lies 0.07 eV higher and −3 lies 0.51 eV higher.", "Counting from the valence-band top, the study from r²SCAN's energies, in the same gap, has (+2/0) at 3.19 eV; (0/−2) at 4.54 eV; (−2/−4) at 4.54 eV. Not all of that study's levels are settled.", "At a charge of +2, its nearest Ga (at first 1.87 Å away) moves about 0.55 Å outwards. At a charge of 0, its nearest Ga (at first 1.87 Å away) moves about 0.4 Å inwards. At a charge of −4, its nearest Ga (at first 1.87 Å away) moves about 0.45 Å inwards.", "At a charge of −4 the defect has more electrons than its kind usually holds. The extra electrons may be trapped on the host's atoms beside it, and no run shows whether they would be lower if trapped far away.", "HSE06 often makes so wide a gap too narrow, by a few tenths of an eV or, in the widest, by over 2 eV, so levels may lie further from one edge or both than is given, and one just inside the true gap may be missed."]}, "run_times": {"this_property": ["Our DFT code, r²SCAN single point (28 atoms, 24 k-points): 18 s on 4 vCPUs (AMD EPYC).", "Our DFT code, HSE06 single point with band energies (28 atoms, 18 k-points, bands at 2 k-points): 4.8 min on 16 vCPUs (Intel Xeon).", "Our DFT code, r²SCAN single point with band energies (28 atoms, 60 k-points, bands at 4 k-points): 39 s on 4 vCPUs (AMD EPYC).", "Our DFT code, r²SCAN DFPT Γ-point phonons, permittivity and Born charges with their ground state (28 atoms, 24 k-points, 96-point k-mesh for the field's response in a reduced basis): 17 min on 16 vCPUs (AMD EPYC).", "pydefect, finite-size charge corrections, 26 runs: 2 to 3 s each on 4 vCPUs, summing to 62 s.", "Its runs, timed or not, include those on the perfect crystal, and the semilocal search for the defect's structures."]}}